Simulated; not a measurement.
{"formula": "Cs2LiPO4", "space_group": "Cmc2_1", "property": "Seebeck coefficient against doping and temperature", "of": {"carriers": "electrons"}, "method": {"name": "Boltzmann equation at a constant relaxation time, on HSE06's bands with spin–orbit coupling, as our own script fitted them to its levels and r²SCAN's", "program": "The DFT code and BoltzTraP2 26.3.1", "known_error": "In our only tests with gaps over 1 eV in r²SCAN, on three oxides and TiCoSb, whose gaps reach 2.2 eV, it fell short of all 14 measured coefficients, typically by a third. Our checks add no k-points between the lines that a note describes, so a value can occasionally be off by several times what they show, above all where many bands cross near an edge, as in a supercell."}, "notes": ["Each mass is that of one parabolic band with as many electrons and the same conductivity or Seebeck coefficient.", "The values without an axis are for grains of all orientations side by side.", "While one sign of carrier conducts, the coefficient depends on how the relaxation time changes with energy, and not on its length. The second set of values has scattering in proportion to the density of states, which in doped crystals missed measurements by more, nearly always falling short, and sometimes had the wrong sign.", "The highest power factor is sought among the dopings of 10¹⁷ to 10²¹ per cm³ that give the coefficient the carriers' own sign, and leave the Fermi level within 0.5 eV of the gap.", "Doping only moves the Fermi level in the static crystal's bands, which is crude at 10²¹ per cm³. Phonon drag and polarons are left out, and whether the crystal can be so doped or so heated isn't calculated.", "The remaining notes are on the crystal's structure and ground state.", "The gap in r²SCAN is typically 20 to 30% too narrow, by our tests."], "caution": "Some of these results are doubtful; see the notes after them.", "structure": {"cell": {"a": 5.831, "b": 12.094, "c": 8.043}, "sites": [["Cs", "4a", 0, 0.0746, 0], ["Cs", "4a", 0, 0.3962, 0.1411], ["Li", "4a", 0, 0.209, 0.4114], ["P", "4a", 0, 0.2957, 0.697], ["O", "4a", 0, 0.1705, 0.6522], ["O", "4a", 0, 0.358, 0.5282], ["O", "8b", 0.2177, 0.3253, 0.7976]], "relaxed_in": "r²SCAN", "starting_structure": "a calculated one from the Open Quantum Materials Database"}, "values": {"net_doping_per_cm3": [1e+18, 1e+19, 1e+20, 1e+21], "seebeck_coefficient_microvolt_per_K": {"300 K": [-388, -199, -60, null], "600 K": [-478, -283, -112, null], "900 K": [-531, -335, -153, null]}, "seebeck_coefficient_with_scattering_by_density_of_states_microvolt_per_K": {"300 K": [-341, -158, -37, null], "600 K": [-430, -236, -75, null], "900 K": [-480, -285, -108, null]}, "seebeck_coefficient_by_axis_microvolt_per_K": {"a": {"300 K": [-387, -198, -60, null], "600 K": [-478, -282, -112, null], "900 K": [-530, -334, -152, null]}, "b": {"300 K": [-388, -199, -60, null], "600 K": [-478, -283, -113, null], "900 K": [-532, -335, -154, null]}, "c": {"300 K": [-387, -199, -61, null], "600 K": [-478, -283, -113, null], "900 K": [-531, -335, -153, null]}}, "conductivity_over_relaxation_time_1e18_per_ohm_m_s": {"300 K": [0.063, 0.63, 6.0, null], "600 K": [0.061, 0.61, 5.8, null], "900 K": [0.059, 0.59, 5.6, null]}, "conductivity_over_relaxation_time_by_axis_1e18_per_ohm_m_s": {"a": {"300 K": [0.056, 0.56, 5.3, null], "600 K": [0.054, 0.54, 5.2, null], "900 K": [0.052, 0.52, 5.0, null]}, "b": {"300 K": [0.071, 0.71, 6.8, null], "600 K": [0.069, 0.69, 6.6, null], "900 K": [0.067, 0.67, 6.4, null]}, "c": {"300 K": [0.062, 0.61, 5.8, null], "600 K": [0.06, 0.6, 5.7, null], "900 K": [0.058, 0.57, 5.5, null]}}, "fermi_level_above_the_conduction_band_bottom_eV": {"300 K": [-0.05, 0.02, 0.17, null], "600 K": [-0.16, -0.03, 0.16, null], "900 K": [-0.29, -0.1, 0.13, null]}, "conductivity_mass_in_electron_masses": {"300 K": [0.45, 0.45, 0.47, null], "600 K": [0.46, 0.46, 0.48, null], "900 K": [0.48, 0.48, 0.5, null]}, "seebeck_mass_in_electron_masses": {"300 K": [0.44, 0.44, 0.44, null], "600 K": [0.44, 0.44, 0.45, null], "900 K": [0.45, 0.45, 0.45, null]}, "highest_power_factor_over_relaxation_time_1e10_W_per_m_K2_s": {"300 K": 2.8, "600 K": 7.5, "900 K": 13}, "doping_at_that_power_factor_per_cm3": {"300 K": 3e+19, "600 K": 7e+19, "900 K": 1e+20}, "seebeck_coefficient_at_that_power_factor_microvolt_per_K": {"300 K": -131, "600 K": -136, "900 K": -138}, "gap_of_these_bands_eV": 6.29}, "ground_state": {"method": "r²SCAN", "program": "dft", "energy_above_hull_meV_per_atom": 0, "magnetic_order": "none"}, "notes_on_the_results": {"notes": ["The bands are r²SCAN's, corrected by a fit to HSE06's own levels at 38 k-points. Near the edges the fit misses a point that is left out of it by about 1 meV, on average.", "The bands have a gap of 6.29 eV, against a gap of 5.38 eV in r²SCAN with spin–orbit coupling.", "Within 0.3 eV of their bottom, the conduction bands have minima at Γ (one valley).", "The sums count the calculated bands' states within 1.2 eV of the band edges, with BoltzTraP2's limit on the Fermi function's argument (fd._FD_XMAX) set to 60. For the second set, our script finds the mean squared velocity at each energy in bins of 0.005 meV, on up to eight randomly shifted k-meshes.", "BoltzTraP2 interpolated the bands from 337 k-points that symmetry leaves distinct, and misses further points near the edges by about 1 meV. The crystal's lattice planes lie up to 8.0 Å apart, so each k-point near a band edge was put on a line of 16 across the zone, at right angles to those planes. As a check, the sums were repeated with lines of half as many, and with a Fourier series that is smoother from one line to the next, each time with other random shifts. That changes the given tables of Seebeck coefficients and conductivities by 4% or less, with a coefficient's size taken as at least 86 μV/K and at most 500.", "A null Seebeck coefficient at one doping is where the Fermi level would lie over 0.5 eV beyond the gap, which wasn't calculated."]}, "run_times": {"this_property": ["r²SCAN+SOC single point with band energies, 4 runs (16 atoms, 45 k-points): from 16 s (bands at 8 k-points) to 44 s (bands at 85 k-points) on 16 vCPUs (AMD EPYC), summing to 1.7 min.", "Gaussian-process model of a hybrid's correction to the bands, 3 runs: 2 s each on 4 vCPUs (AMD EPYC), summing to 6 s.", "HSE06+SOC single point with band energies, 2 runs (16 atoms, 18 k-points, light settings): 2.7 min (bands at 12 k-points) and 3.4 min (bands at 18 k-points) on 16 vCPUs (AMD EPYC).", "r²SCAN+SOC single point with band energies, 2 runs (16 atoms, 45 k-points, bands at 116 k-points): 81 to 83 s each on 16 vCPUs (Intel Xeon).", "BoltzTraP2, band interpolation and Boltzmann transport, 3 runs (16 atoms, 18 bands): from 24 s to 33 s (both of those: 337 irreducible k-points) on 4 vCPUs (AMD EPYC), summing to 84 s.", "BoltzTraP2, band interpolation and search for valleys (16 atoms, 18 bands, 111 irreducible k-points): 5 s on 4 vCPUs (AMD EPYC).", "Together these used 2.9 vCPU-hours."]}}